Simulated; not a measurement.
{"formula": "Sr6YAl(BO3)6", "space_group": "R-3", "property": "vacancy", "of": {"defect": "Al vacancy", "charge": 0}, "method": {"name": "r²SCAN supercell, relaxed in a fixed cell", "program": "dft", "known_error": "In 25 pure metals the vacancy's energy was 0.3 eV from the measured one on average and up to 1.1 eV off, and five vacancies other than O's in compounds with a gap were 0.2 to 1.1 eV too low; no alloy or metallic compound was checked, and of magnetic compounds only two oxides, whose O vacancies were 0.3 and 0.9 eV too high."}, "notes": ["It is in a supercell of 128 atoms that repeats every 12.2 Å.", "In the compound the chemical potential of Al is at most its element's, and wherever it is lower, the vacancy costs less by as much.", "Only the neutral defect was calculated, though in a crystal with a gap a charged one may cost less.", "The remaining notes are on the crystal's structure and ground state.", "The gap in r²SCAN is typically 20 to 30% too narrow, by our tests."], "caution": "Some of these results are doubtful; see the notes after them.", "structure": {"cell": {"a": 12.164, "c": 9.089}, "sites": [["Sr", "18f", 0.042, 0.4725, 0.3045], ["Y", "3a", 0, 0, 0], ["Al", "3b", 0, 0, 0.5], ["B", "18f", 0.0573, 0.1901, 0.244], ["O", "18f", 0.0088, 0.2633, 0.195], ["O", "18f", 0.0312, 0.8701, 0.151], ["O", "18f", 0.0413, 0.1494, 0.3884]], "relaxed_in": "r²SCAN", "starting_structure": "a calculated one from the Materials Cloud three-dimensional crystals database, as copied in the data set Massive Atomic Diversity"}, "values": {"formation_energy_with_its_atom_put_in_its_element_eV": 12.42, "the_same_with_no_atom_moved_eV": 14.41, "element_as": "fcc Al (space group Fm-3m)", "change_of_net_moment_muB": 3.0}, "ground_state": {"method": "r²SCAN", "program": "dft", "energy_above_hull_meV_per_atom": 0, "magnetic_order": "none"}, "notes_on_the_results": {"notes": ["Relaxing moves the nearest atoms: 6 O by 0.44 Å outwards. The distances that shorten by 0.4 Å or more, to under 3.6 Å, are 6 O–Sr from 4.00 to 3.55 Å, 6 B–O from 3.57 to 3.14 Å and 6 O–O from 3.93 to 3.47 Å.", "The crystal's gap in r²SCAN is 5.74 eV, and the vacancy leaves 3.0 empty states about 0.2 eV above the valence band. Its filled levels lie up to about 0.2 eV above the valence band.", "Many real oxides, nitrides and halides trap a hole on one or two anions beside a cation's vacancy, and a functional without exact exchange tends to spread it. So such a vacancy's empty levels may lie much deeper in the gap, and nothing here shows that it is a shallow acceptor.", "A learned potential (PET-OMat) gave DFT its first guess, and found no other low minimum by pushing the atoms around this vacancy. From the undistorted crystal, DFT reached the same energy. Four further starting structures for DFT had a new bond between two of the vacancy's anions, or one anion moved into the empty site. Those gave no clearly lower form. Also relaxed: the same site from a starting structure with bonded anions, 0.40 eV higher (its largest move is O's 0.77 Å, its shortest new contact is O–O at 1.48 Å and its highest filled level lies about 0.3 eV above the valence band); the same site from a starting structure with bonded anions, 1.26 eV higher (its largest move is O's 1.06 Å and its shortest new contact is O–O at 1.52 Å)."]}, "run_times": {"this_property": ["The learned potential PET-OMat, relaxations of a supercell with a vacancy (127 atoms, 1 defect position): 1.7 min on 16 vCPUs (AMD EPYC).", "r²SCAN relaxation in a fixed cell, 13 runs (4 k-points): from 26 s (127 atoms, 5 steps) to 3.1 min (127 atoms, spin-polarised, 11 steps) on 16 vCPUs, summing to 20 min.", "r²SCAN single point, 21 runs: from 9 s (32 atoms, 4×4×4 k-mesh) to 3.1 min (127 atoms, 4 k-points, spin-polarised) on 16 vCPUs, summing to 26 min.", "r²SCAN single point (32 atoms, 16 k-points): 12 s on 4 vCPUs (Intel Xeon).", "Together these used 13 vCPU-hours.", "Its runs, timed or not, include those on the perfect crystal, but not any shared ones behind its element's energy."]}}